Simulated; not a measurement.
{"formula": "Nb4B3C2", "space_group": "Cmcm", "property": "Raman spectrum", "method": {"name": "harmonic modes at Γ, from force constants by perturbation theory in r²SCAN", "program": "The DFT code, with our own scripts for the modes and their symmetries", "known_error": "In our tests on 8 metals, half of 23 measured Raman lines were met within 2.1%, but three were 13 to 15% off."}, "notes": ["Only a few kinds of bond are examined in naming a mode's motion, so it may also stretch others.", "The lines' areas aren't calculated.", "The k-points can move a metal's low modes far: in our tests a denser mesh raised one by half in one metal, and made a large imaginary one real in another."], "caution": "Some of these results are doubtful; see the notes after them.", "values": {"lines_allowed_by_symmetry": 27, "strongest_line_cm-1": null, "strongest_line_percent_of_area": null, "strongest_line_efficiency_1e-9_per_cm_per_sr": null, "total_efficiency_1e-9_per_cm_per_sr": null, "lines": [{"frequency_cm-1": 95, "symmetry": "B3g", "kinetic_energy_and_motion": "Nb 90%"}, {"frequency_cm-1": 98, "symmetry": "B1g", "kinetic_energy_and_motion": "Nb 90%"}, {"frequency_cm-1": 143, "symmetry": "Ag", "kinetic_energy_and_motion": "Nb 96%"}, {"frequency_cm-1": 159, "symmetry": "B1g", "kinetic_energy_and_motion": "Nb 90%"}, {"frequency_cm-1": 159, "symmetry": "B3g", "kinetic_energy_and_motion": "Nb 91%"}, {"frequency_cm-1": 205, "symmetry": "B3g", "kinetic_energy_and_motion": "Nb 97%"}, {"frequency_cm-1": 207, "symmetry": "B1g", "kinetic_energy_and_motion": "Nb 97%"}, {"frequency_cm-1": 212, "symmetry": "Ag", "kinetic_energy_and_motion": "Nb 93%"}, {"frequency_cm-1": 218, "symmetry": "B3g", "kinetic_energy_and_motion": "Nb 98%"}, {"frequency_cm-1": 227, "symmetry": "B1g", "kinetic_energy_and_motion": "Nb 99%"}, {"frequency_cm-1": 241, "symmetry": "Ag", "kinetic_energy_and_motion": "Nb 99%"}, {"frequency_cm-1": 280, "symmetry": "Ag", "kinetic_energy_and_motion": "Nb 98%"}, {"frequency_cm-1": 473, "symmetry": "Ag", "kinetic_energy_and_motion": "B 93%"}, {"frequency_cm-1": 488, "symmetry": "B3g", "kinetic_energy_and_motion": "B 89%"}, {"frequency_cm-1": 522, "symmetry": "B3g", "kinetic_energy_and_motion": "C 95%"}, {"frequency_cm-1": 524, "symmetry": "B1g", "kinetic_energy_and_motion": "C 95%"}, {"frequency_cm-1": 533, "symmetry": "B1g", "kinetic_energy_and_motion": "B 79%, C 18%"}, {"frequency_cm-1": 544, "symmetry": "B1g", "kinetic_energy_and_motion": "C 48%, B 47%"}, {"frequency_cm-1": 551, "symmetry": "B3g", "kinetic_energy_and_motion": "C 91%"}, {"frequency_cm-1": 555, "symmetry": "B1g", "kinetic_energy_and_motion": "B 69%, C 24%"}, {"frequency_cm-1": 597, "symmetry": "B1g", "kinetic_energy_and_motion": "B 94%"}, {"frequency_cm-1": 630, "symmetry": "Ag", "kinetic_energy_and_motion": "C 86%"}, {"frequency_cm-1": 649, "symmetry": "Ag", "kinetic_energy_and_motion": "B 81%, C 18%"}, {"frequency_cm-1": 664, "symmetry": "Ag", "kinetic_energy_and_motion": "C 90%"}, {"frequency_cm-1": 710, "symmetry": "B3g", "kinetic_energy_and_motion": "B 98%; stretches B–B"}, {"frequency_cm-1": 773, "symmetry": "B3g", "kinetic_energy_and_motion": "B 100%; stretches B–B"}, {"frequency_cm-1": 778, "symmetry": "Ag", "kinetic_energy_and_motion": "B 100%; stretches B–B"}], "optical_modes_by_where_symmetry_allows_them": {"Raman": "9Ag + 9B1g + 9B3g", "infrared": "8B1u + 8B2u + 8B3u"}}, "structure": {"cell": {"a": 3.24, "b": 37.634, "c": 3.141}, "sites": [["Nb", "4c", 0, 0.0358, 0.25], ["Nb", "4c", 0, 0.6618, 0.25], ["Nb", "4c", 0, 0.7807, 0.25], ["Nb", "4c", 0, 0.8946, 0.25], ["B", "4c", 0, 0.4398, 0.25], ["B", "4c", 0, 0.4882, 0.25], ["B", "4c", 0, 0.5856, 0.25], ["C", "4c", 0, 0.7201, 0.25], ["C", "4c", 0, 0.8382, 0.25]], "relaxed_in": "r²SCAN", "starting_structure": "a measured one from the Crystallography Open Database"}, "ground_state": {"method": "r²SCAN", "program": "dft", "energy_above_hull_meV_per_atom": 0, "magnetic_order": "none"}, "notes_on_the_results": {"notes": ["In r²SCAN the crystal has no gap, so any laser would be in resonance.", "A separate calculation of its harmonic spectrum, by frozen waves, found no imaginary mode at its own wavevectors."]}, "run_times": {"this_property": ["r²SCAN DFPT Γ-point phonons with their ground state (18 atoms, 480 k-points): 64 min on 16 vCPUs (Intel Xeon)."]}}